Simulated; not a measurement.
{"formula": "CaCd5Cl12", "space_group": "C2/m", "property": "spin–orbit splittings at the band edges", "method": {"name": "r²SCAN with spin–orbit coupling", "program": "dft", "known_error": "In our tests on 11 semiconductors with no atom heavier than tellurium, r²SCAN's split-off energies were typically 5% under the measured ones (in Carrier and Wei, arXiv:cond-mat/0403409), while its gaps are usually too narrow, and its spin splittings have had only one test against measurement (Sakano et al., arXiv:1205.3005)."}, "notes": ["The bands, and so the gap, were made self-consistent with spin–orbit coupling, with no atom moved.", "The crystal has an inversion, which with time reversal keeps every level twofold, so no band's spins are split.", "Coordinates of k are in the reciprocal axes of the conventional cell.", "The remaining notes are on the crystal's structure and ground state.", "The gap of a halide in r²SCAN+rVV10 is typically 25 to 35% too narrow, by our tests."], "values": {"r²SCAN_gap_without_the_coupling_eV": 4.34, "r²SCAN_gap_with_the_coupling_eV": 4.34, "valence_top_at": "near k = (0.43, 0.38, −0.25)", "conduction_bottom_at": "Γ", "valence_spin_splitting_meV": 0, "valence_spin_splitting_coefficient_α_eV_Å": 0, "conduction_spin_splitting_meV": 0, "conduction_spin_splitting_coefficient_α_eV_Å": 0}, "structure": {"cell": {"a": 6.696, "b": 11.598, "c": 11.842, "beta": 100.87}, "sites": [["Ca", "2a", 0, 0, 0], ["Cd", "2d", 0, 0.5, 0.5], ["Cd", "4g", 0, 0.3333, 0], ["Cd", "4h", 0, 0.1667, 0.5], ["Cl", "4i", 0.1254, 0, 0.3774], ["Cl", "4i", 0.3023, 0, 0.8748], ["Cl", "8j", 0.1263, 0.3335, 0.3784], ["Cl", "8j", 0.2137, 0.172, 0.1252]], "relaxed_in": "r²SCAN+rVV10", "starting_structure": "a calculated one from the Alexandria database"}, "ground_state": {"method": "r²SCAN+rVV10", "program": "dft", "energy_above_hull_meV_per_atom": 11, "magnetic_order": "none"}, "notes_on_the_results": {"notes": ["Without the coupling, neither edge is a threefold level that lies clear of the other bands, so no split-off energy is given."]}, "run_times": {"this_property": ["r²SCAN single point (18 atoms, 24 k-points): 23 s on 4 vCPUs (Intel Xeon).", "r²SCAN single point (18 atoms, 108 k-points): 16 s on 16 vCPUs (Intel Xeon).", "r²SCAN single point with band energies, 2 runs (18 atoms, 24 k-points): 20 s (bands at 76 k-points) and 22 s (bands at 46 k-points) on 16 vCPUs (Intel Xeon).", "r²SCAN+SOC single point with band energies (18 atoms, 24 k-points, with a search for the band edges over many further k-points): 42 s on 16 vCPUs (Intel Xeon).", "Together these used 28 vCPU-minutes."]}}